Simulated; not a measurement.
{"film": "amorphous In–Ga–Zn oxide (In:Ga:Zn = 1:2:1)", "defect": "one Cl in place of an O", "series": "Cl atoms in place of O in amorphous In–Ga–Zn oxide (In:Ga:Zn = 1:2:1), from site to site", "method": "Plane-wave PAW DFT in our DFT code, at the one k-point (¼, ¼, ¼) and at the film's own fixed lattice. r²SCAN found the structures, with the middle of a smooth cutoff at 330 eV in the searches and then at 540 eV. HSE06, DD-PBE0 and HISS are single points at those structures, at 510 eV. DD-PBE0 has 1/ε∞ = 0.287 of exact exchange, by the film's calculated ε∞, and HISS is a double range-separated hybrid. An even number of electrons was relaxed without spin, and then tested for a lower magnetic state in r²SCAN, but not in the hybrids. \"HSE06, relaxed\" is no single point, but has each structure converged again in HSE06. At each charge DFT relaxed starting structures about the site. Where a first round of those gave a form of the wanted sort, with an even number of electrons, a learned potential proposed more. The lowest form of that sort was taken, which needn't be the lowest in the cell. Where hops were searched, it then settled, step by step, into any lower minimum that it reaches with its charge kept, either over less than 0.2 eV or, if that minimum is no hop away, by a way no higher than its lowest hop. The film wasn't annealed about it. At +1 it's the ion Cl⁻ at the chosen O's site, or within 2.5 Å of it. At −1, r²SCAN searched for a form that traps two further electrons on metals, of which one lies within 4.2 Å of that site or of the ion. Where there is none, or the level (+1/−1) lies over the conduction edge, it's a shallow donor as far as this search shows, and any such trap is at most metastable. Its starts had the ion at or beside its site, so that form and level are for an ion that has had no time to diffuse away. Parting into a neutral vacancy and a distant ion is often lower, and is estimated apart, where both were calculated. That adds the vacancy's formation energy to that of the added ion that is its cell's lowest in r²SCAN, with no interaction or barrier. Charge 0 wasn't searched, since all three traps of one electron that we tested gave it to the band in a larger cell. A formation energy has the Fermi level at the same method's conduction edge, counts Cl from ½Cl₂ and O from ½O₂ at rest, and has Kumagai and Oba's correction for a charge's images. A level (q/q′) is the Fermi level at which those charges' lowest forms tie. Unless they say otherwise, levels are counted from the same method's conduction edge in the perfect cell, with its atoms at rest, so a positive one is in the band. The valence edge is that cell's highest filled level, and a level under it means that the holes would rather be in the band. Two charges' forms may lie at different places, and what is calculated from both then includes the energy of that move. The edges are from a 2×2×2 mesh through Γ. Electrons that spread over more than a quarter of the atoms are the band's, and give no value. Atoms' charges and spins, lengths and harmonic wavenumbers are r²SCAN's, the last with all but the defect's own atoms held. A free energy adds the ideal gases, those atoms' modes and an O₂'s spin states, less the chosen O's three modes for each O of the film that those atoms include or replace, and no other change in the film's vibrations or edges. To see whether the glass itself had relaxed, each of r²SCAN's forms was undone and relaxed, which can miss a gain. A form one hop away wasn't, and may include one. It's the end of a hop that was recorded, and others may end lower. In, Ga and Zn count as bonded to O, F or N within 2.65, 2.35 and 2.5 Å, and to Cl within 0.35 more. Two anions are bonded within 2.1 Å, or 2.3 with Cl. A metal's count of O leaves out an added O₂. Its bond to O is broken or made if it passes that length by 0.15 Å on both sides. Coordinates are in Å from the middle of the defect's anions, or from the O that has most of a lone hole, as are a form's distances to the chosen site and to other forms. The film's change leaves out any atom that is added or taken out, with its bonds.", "film's_making": "The film is modelled by 8 cubic, periodic and stoichiometric cells of 171 atoms, with no surface and no hydrogen of their own. A learned potential cooled each from a melt, at 10 K/ps from 1,900 to 700 K, at no pressure. r²SCAN relaxed the cells to zero pressure, though a cube keeps a shear stress of about 1 GPa, and aged them: it put a vacancy (neutral, and +2) or a proton at each O, or a hydride beside each metal atom, relaxed, undid that and relaxed again, and kept any form that was over 0.04 eV lower with no O–O or metal–metal bond. A wider search can still find lower ones. A sputtered or ALD film isn't made so, and its structure may differ.", "known_errors": "At 30 sites of ten such defects in three compositions, r²SCAN's search was repeated with up to twice the starts and other random shakes. Of their 55 forms, 51 kept their energy within 0.05 eV. The other four differed by 0.3 to 0.5 eV (20 to 35% of r²SCAN's mean gap), two each way, so a search can miss a lower form. The two that fell were among the five traps beside F or Cl, so the level (+1/−1) may well be too high, there by 0.15 eV. In cells four times as large, relaxed again in r²SCAN at the lower cutoff and with no new search, 55 formation energies moved by 0.13 eV, and 39 levels by 0.12 (root mean squares; both about 9% of that gap). Those of charged added O, of two holes and of two trapped electrons moved by up to 0.5. At the same structures, 16 r²SCAN levels differed in VASP by 0.04 eV, and 47 formation energies by 0.08 (root mean squares; 3 and 6% of that gap). At 15 sites this defect's formation energy at +1 was higher there, by 0.13 eV (9%) on average, for a reason that we haven't traced. From each method's conduction edge, 27 two-electron levels of added O, and of N, F or Cl in an O's place, lay on average 0.60 eV higher in r²SCAN than in the RPA with G₀W₀'s edge, and 0.42 higher in HSE06 (20 and 14% of G₀W₀'s gap). DD-PBE0's and HISS's differed from the RPA's by 2 and 4% of it (root mean squares).", "lab_check": "No energy or level of this defect in an amorphous film was compared with a measurement, so those and their trends with composition are unchecked. In crystals, the enthalpies of making ZnCl₂, GaCl₃ and InCl₃ from their metals' oxides and Cl₂, with O₂ given off, were compared with measured ones, at 298 K and with r²SCAN's harmonic modes. HSE06's were 0.06 eV off for each Cl (a root mean square; 25% of these small enthalpies), within our bar of 0.2 eV, r²SCAN's 28%, DD-PBE0's 24% and HISS's 9%. HSE06's changes between metals were off by 12% of the measured changes, within our bar of 50%. None has dispersion, which would lower these open crystals, so errors may cancel there. HSE06's gap of amorphous InGaZnO₄ is 21% under measured ones, and DD-PBE0's and HISS's are 8 to 9% over.", "cell": {"atoms": "In18 Ga36 Zn18 O99", "side_Å": 12.97, "film's_density_g/cm³": 5.66}, "site": "cell 4, site 90 (GaZn3), an O that was chosen at random, apart from its cell's others", "that_O_in_the_perfect_film": {"its_metals_(and_how_many_O_each_has)": "Zn at 1.93 Å (4 O), Zn at 1.94 Å (4 O), Zn at 2.01 Å (4 O), Ga at 2.02 Å (5 O)", "Bader_charge_e": -1.3, "electron's_potential_energy_over_the_mean_at_O_eV": 0.42, "atoms_within_3.5_Å_of_it_xyz": "O 0.00 0.00 0.00; Zn -0.78 1.72 -0.43; Zn 1.07 0.06 1.61; Zn 0.58 -1.44 -1.28; Ga -1.86 -0.76 0.22; O -1.13 -2.19 -0.82; O -2.24 0.92 1.10; O -1.46 1.20 -2.17; O 0.96 -1.81 2.25; O 0.29 1.44 2.67; O 1.39 -0.58 -2.78; O 2.95 -0.40 1.22; O 1.36 -2.94 -0.03; O -2.04 -1.91 1.68; O -3.31 -0.40 -0.96; In -0.44 -3.21 1.25"}, "cell's_gap_eV": {"r²SCAN": 1.41, "HSE06": 2.56, "DD-PBE0": 3.64, "HISS": 3.5, "HSE06, relaxed": 2.61}, "calculated_static_permittivity_in_the_correction": 12.2, "charges": [{"charge": "+1", "starting_structures": "26", "it_is": "a chloride ion", "its_anions": [{"atom": "Cl", "its_metals_(and_how_many_O_each_has)": "Zn at 2.35 Å (3 O), Zn at 2.44 Å (3 O), Zn at 2.49 Å (3 O)", "Bader_charge_e": -0.66}], "from_the_chosen_site_Å": 1.24, "film's_change": {"furthest_move": "Ga by 0.80 Å", "move_over_0.5_Å": "2 Ga, 2 O and 1 Zn", "bonds_broken": "2 Ga–O", "bonds_made": "3 Ga–O"}, "atoms_within_3.5_Å_xyz": "Cl 0.00 0.00 0.00; Zn 0.24 -0.56 2.27; Zn -0.38 -2.23 -0.92; Zn -2.32 0.90 -0.04; O 0.38 -1.49 -2.52; O 2.09 -1.11 1.93; O 1.08 2.98 -0.16; O -2.55 0.48 -1.92; O -2.92 -0.16 1.47; In -0.98 -0.04 -3.17; O -0.73 0.79 3.15; O -2.04 2.70 0.54; O -2.08 -2.74 -0.20; O -0.25 2.08 -2.79", "its_own_atoms'_wavenumbers_cm⁻¹": [238, 192, 169], "formation_energy_eV": {"r²SCAN": 0.51, "HSE06": 0.84, "DD-PBE0": 1.26, "HISS": 1.26, "HSE06, relaxed": 0.88}, "of_which_the_images'_correction_in_r²SCAN_eV": 0.08, "to_add_for_a_free_energy_eV": {"against": "1 bar of Cl₂ and 0.2 bar of O₂", "100 °C": -0.05}}, {"charge": "−1", "starting_structures": "45, of which 33 shared their charge with a band, or had no bond to hold it", "it_is": "a chloride ion, with two electrons trapped near it", "its_anions": [{"atom": "Cl", "its_metals_(and_how_many_O_each_has)": "Zn at 2.35 Å (3 O), Zn at 2.41 Å (3 O), Zn at 2.52 Å (2 O)", "Bader_charge_e": -0.66}], "trapped_electrons": {"of_the_highest_filled_level": "Ga with 3 O has 25% (and gains 0.75 e), Zn with 2 O has 20% (and gains 0.43 e)", "closest_of_those_metals": "Ga–Zn at 2.48 Å, against 3.54 in the perfect film"}, "from_the_chosen_site_Å": 1.51, "film's_change": {"furthest_move": "O by 1.85 Å", "move_over_0.5_Å": "3 O, 1 Zn and 1 Ga", "bonds_broken": "2 Ga–O and 2 Zn–O", "bonds_made": "1 In–O, 1 Ga–O and 1 Zn–O"}, "atoms_within_3.5_Å_xyz": "Cl 0.00 0.00 0.00; Zn -2.23 0.72 -0.14; Zn -0.05 -2.28 -0.79; Zn 0.76 -0.92 2.22; O 1.71 -2.42 0.01; O 1.04 2.79 -0.25; O 0.27 -1.74 -2.63; O -0.64 0.23 3.11; O -2.96 -0.33 1.31; Ga 1.19 2.26 -2.02; O -2.68 0.04 -1.90; O -2.11 2.49 0.50; O 3.19 0.75 0.47; Ga 2.23 2.23 1.04; O -0.39 1.72 -2.84; O -1.81 -2.97 -0.28", "its_own_atoms'_wavenumbers_cm⁻¹": [254, 202, 159], "trapped_electrons'_Kohn–Sham_level_from_the_conduction_edge_eV": {"r²SCAN": -0.49, "HSE06": -1.11, "DD-PBE0": -2.05, "HISS": -1.66, "HSE06, relaxed": -1.18}, "formation_energy_eV": {"r²SCAN": 3.06, "HSE06": 3.15, "DD-PBE0": 2.77, "HISS": 3.19, "HSE06, relaxed": 3.11}, "of_which_the_images'_correction_in_r²SCAN_eV": 0.11, "to_add_for_a_free_energy_eV": {"against": "1 bar of Cl₂ and 0.2 bar of O₂", "100 °C": -0.05}}], "between_the_charges'_forms_in_r²SCAN_Å": {"+1 and −1": 0.4}, "levels_from_the_conduction_edge_eV": {"(+1/−1)": {"r²SCAN": 1.28, "HSE06": 1.16, "DD-PBE0": 0.75, "HISS": 0.97, "HSE06, relaxed": 1.11}}, "stablest_of_these_charges_at_the_conduction_edge,_before_any_hop": {"r²SCAN": "+1", "HSE06": "+1", "DD-PBE0": "+1", "HISS": "+1", "HSE06, relaxed": "+1"}, "those_methods_agree_on_it": true, "formation_energy_of_this_site's_bare_vacancy,_before_any_settling_elsewhere,_by_charge_eV": {"+2": {"r²SCAN": 2.89, "HSE06": 3.2, "DD-PBE0": 4.16, "HISS": 4.3, "HSE06, relaxed": 3.3}, "0": {"r²SCAN": 3.58, "HSE06": 3.46, "DD-PBE0": 3.57, "HISS": 4.02, "HSE06, relaxed": 3.45}}, "energy_of_filling_it_from_½Cl₂,_with_electrons_at_the_conduction_edge_eV": {"from charge 0 to +1": {"r²SCAN": -3.07, "HSE06": -2.62, "DD-PBE0": -2.31, "HISS": -2.77, "HSE06, relaxed": -2.57}, "from charge +2 to +1": {"r²SCAN": -2.38, "HSE06": -2.36, "DD-PBE0": -2.9, "HISS": -3.04, "HSE06, relaxed": -2.42}}, "if_it_parts_into_that_vacancy_and_a_distant_ion": {"added_ions_compared_in_this_cell": 1, "formation_energy_of_the_lowest_at_−1_eV": {"r²SCAN": -0.73, "HSE06": -0.6, "DD-PBE0": -1.1, "HISS": -1.07, "HSE06, relaxed": -0.66}, "its_sum_with_the_neutral_vacancy's_eV": {"r²SCAN": 2.85, "HSE06": 2.86, "DD-PBE0": 2.48, "HISS": 2.95, "HSE06, relaxed": 2.79}, "that_sum_over_the_searched_form_at_−1_eV": {"r²SCAN": -0.22, "HSE06": -0.29, "DD-PBE0": -0.29, "HISS": -0.25, "HSE06, relaxed": -0.32}, "level_(+1/−1)_with_that_sum,_from_the_conduction_edge_eV": {"r²SCAN": 1.17, "HSE06": 1.01, "DD-PBE0": 0.61, "HISS": 0.85, "HSE06, relaxed": 0.95}}, "notes": ["At charge −1, in r²SCAN, the highest filled level lies within 0.55 eV of the conduction edge, so in a larger cell the band may take its electrons.", "In r²SCAN, HSE06, DD-PBE0, HISS and relaxed HSE06 it's a shallow donor here, unless the ion can leave its site behind, and this form at −1 is at most metastable."], "note_on_the_runs": "A run of rough relaxations has up to four, with the time of all and the steps of the longest.", "run_times": ["rough r²SCAN relaxations of a search, in our DFT code, 35 runs (171 atoms): 109 to 2,692 s each on 4 vCPUs (AMD EPYC, Intel Xeon).", "relaxations with a learned potential, and not DFT (171 atoms): 5 s on one shared H100.", "r²SCAN relaxation and single point, in our DFT code, 2 runs (171 atoms): 290 to 362 s each on 8 vCPUs (Intel Xeon).", "single points in HSE06, DD-PBE0, HISS, with the search for lower states, in our DFT code, 2 runs (171 atoms): 53 to 55 s each on one H100.", "HSE06 relaxation and single point, in our DFT code, 2 runs (171 atoms): 28 to 32 s each on one H100.", "r²SCAN force constants by finite differences, in our DFT code, 3 runs (171 atoms): 280 to 404 s each on 8 vCPUs (AMD EPYC, Intel Xeon).", "the molecule Cl₂ in each method, with its modes, in our DFT code (2 atoms): 184 s on 8 vCPUs (Intel Xeon).", "the molecule O₂ in each method, in our DFT code (2 atoms): 88 s on one H200.", "rough r²SCAN relaxations of a search, in our DFT code (171 atoms): 12 s on one H200.", "r²SCAN relaxation and single point, in our DFT code (171 atoms): 13 s on one H200.", "single points in HSE06, DD-PBE0, HISS, with the search for lower states, in our DFT code (171 atoms): 73 s on one H200.", "HSE06 relaxation and single point, in our DFT code (171 atoms): 22 s on one H200.", "single points in r²SCAN, HSE06, DD-PBE0, HISS, with the search for lower states, in our DFT code (171 atoms): 143 s on one H200.", "single points in HSE06, with the search for lower states, in our DFT code (171 atoms): 35 s on one H200."]}